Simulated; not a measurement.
{"formula": "MoTe2", "space_group": "P2_1/m", "property": "dilute substitutional solute", "of": {"solute": "Mg"}, "method": {"name": "r²SCAN+rVV10 supercell, relaxed in a fixed cell and corrected for its strain", "program": "dft", "known_error": "In pure non-magnetic metals, plain r²SCAN missed 22 measured heats of solution by 0.13 eV on average and up to 0.5, 32 changes of volume by 0.6 Å³ and up to 3.8, with transition metals' the worst, and 18 bindings with a vacancy by 0.07 eV and up to 0.2, and all three heats at saturation were 0.3 to 0.7 eV too high; no compound was checked."}, "notes": ["One atom of Mg took the place of one of Mo or Te in a supercell of 48 atoms that repeats every 9.4 Å, and the atoms were relaxed in the fixed cell. Each of six unlike sites was calculated.", "An element's sites are numbered in the order in which the structure lists them.", "The values leave out spin–orbit coupling."], "structure": {"cell": {"a": 6.321, "b": 3.493, "c": 14.178, "beta": 92.65}, "sites": [["Mo", "2e", 0.1791, 0.25, 0.4929], ["Mo", "2e", 0.6807, 0.25, 0.0074], ["Te", "2e", 0.0838, 0.25, 0.1022], ["Te", "2e", 0.4078, 0.25, 0.8549], ["Te", "2e", 0.5614, 0.25, 0.3976], ["Te", "2e", 0.9356, 0.25, 0.645]], "relaxed_in": "r²SCAN+rVV10", "starting_structure": "a calculated one from the Materials Project"}, "values": {"replaces": "Mo", "site": ["Mo", "2e", 0.1791, 0.25, 0.4929], "heat_of_solution_from_its_element_eV": -0.06, "chemical_potential_of_the_replaced_atom_for_that_heat_from_its_element_eV": -0.87, "heat_of_solution_at_saturation_eV": 2.09, "change_of_volume_Å3_per_solute_atom": 8.7}, "ground_state": {"method": "r²SCAN+rVV10", "program": "dft", "energy_above_hull_meV_per_atom": 15, "magnetic_order": "none"}, "notes_on_the_results": {"notes": ["Its heat of solution on Mo1 is −0.06 eV, counted from hcp Mg (space group P6_3/mmc), so dissolving it gives off heat. That is for the growth of the host that favours the solute most, with a chemical potential, counted from the element at 0 K, of −0.87 eV for Mo, in equilibrium with elemental Te. The heat would be −0.01 eV on Mo2, 0.77 eV on Te3, 0.80 eV on Te1, 1.28 eV on Te4 and 1.31 eV on Te2, in the growth that favours each. So those differences needn't be site preferences. The Mg prefers the site of Mo1 to that of Te3 by 1.11 eV where the host is grown poorest in Mo, and the site of Mo1 to that of Te3 by 0.24 eV where it is poorest in Te. At saturation the heat on Mo1 is 2.09 eV, with chemical potentials, counted from the elements at 0 K, of −1.97 eV for Mg and −0.70 eV for Mo, in equilibrium with solid MgTe₂ from the Materials Project. The higher the heat at saturation, the less dissolves.", "With the Mg on Mo1, relaxing moves the nearest atoms: 6 Te by between 0.16 Å inwards and 0.46 Å outwards; 2 Mo by 0.08 Å outwards. The Mg ends 0.44 Å off the site, and as nearest neighbours has 6 Te at 2.79 to 2.89 Å and 2 Mo at 3.28 Å. By the cell's stress and the host's bulk modulus, each atom of Mg would swell the crystal by 8.7 Å³, or 33% of a mean atom's volume. For the fixed cell's strain, 0.01 eV has been taken off its energy there. This state has no moments, and no run started with one on the solute.", "On Mo2 the Mg would change the volume by +9.0 Å³, and has 6 Te at 2.79 to 2.90 Å and 2 Mo at 3.28 Å. On Te3 it would change the volume by −5.0 Å³, ends 0.60 Å off the site, and has 3 Mo at 3.04 to 3.26 Å and 8 Te at 3.47 to 3.62 Å. On Te1 it would change the volume by −5.4 Å³, ends 0.52 Å off the site, and has 3 Mo at 3.05 to 3.23 Å and 8 Te at 3.48 to 3.62 Å. On Te4 it would change the volume by −6.8 Å³, ends 0.64 Å off the site, and has 3 Mo at 3.04 to 3.36 Å and 6 Te at 3.24 to 3.50 Å.", "No site between the atoms was calculated. Each cell was relaxed again after the Mg had been pushed 0.3 Å off its place, so that no symmetry could hold it. That gained no more than 0.02 eV. A lower form may still have been missed. Zero-point motion and the entropy of vibrations are left out.", "The remaining notes are on the crystal's structure and ground state.", "The crystal lies 15 meV per atom above another structure of this formula, a measured one (COD 9009147) in space group P6_3/mmc."]}, "run_times": {"this_property": ["Choice of a supercell: 3 s on 16 vCPUs (Intel Xeon).", "r²SCAN+rVV10 single point (12 atoms, 480 k-points): 21 s on 16 vCPUs (AMD EPYC).", "r²SCAN+rVV10 single point, 18 runs: from 19 s (12 atoms, 480 k-points) to 2.2 min (48 atoms, 120 k-points) on 16 vCPUs (AMD EPYC), summing to 27 min.", "r²SCAN+rVV10 relaxation in a fixed cell, 18 runs (48 atoms, 16 k-points): from 51 s (6 steps) to 1.7 min (7 steps) on 16 vCPUs (AMD EPYC), summing to 22 min.", "Together these used 13 vCPU-hours.", "Its runs, timed or not, include those on the perfect crystal, but not any shared ones behind its elements' energies and its competing phases."]}}